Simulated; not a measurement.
{"subject": "a clean grain boundary", "material": "Cu (fcc)", "boundary": "Σ13 (111) twist boundary", "method": "Plane-wave PAW DFT in our DFT code, at 0 K, without vibrations or spin–orbit coupling. The cell is a periodic bicrystal of 169 atoms, with two equivalent boundaries about 14 Å apart. r²SCAN relaxed its atoms (to 0.01 eV/Å, from a shaken start in place of the program's test for saddles) and its third vector, with the other two held at r²SCAN's bulk lattice. The boundary's energy is the bicrystal's excess over the perfect crystal, on the same k-points in the plane. The work of separation is the energy to part one boundary into two faces in the same repeat, so it has no plastic work and no larger reconstruction. The faces are as the cut leaves them, and may keep part of the boundary. r²SCAN relaxed the faces on a coarser mesh, and their energy is on the bicrystal's. The values in PBEsol and RPBE are single points on r²SCAN's structures, scaled evenly to each method's own bulk volume. The bicrystal's mesh has 50 k-points, a Gaussian smearing of 0.15 eV is extrapolated to none, and the smooth cutoff's middle is 450 eV in r²SCAN, 450 eV in PBEsol and 450 eV in RPBE. The search for lower electronic states was on for these energies.", "search": "Potentials only proposed the structures. 2,229 trials, many with annealing, varied the grains' slide and the boundary's number of atoms, in one coincidence cell alone. Most ran on the learned potential NEP89, and the learned potential PET-MAD ranked the best. The first two searches, which were independent, ended on the same energy. r²SCAN relaxed 5 candidates, and this is the lowest that ended soundly, or the simplest within 0.003 J/m² plus 0.7% of it. The cut is the weakest that the potential found among 126 flat and wavy ones.", "lab_check": "This sort missed its lab check, of clean boundaries in metals. The median of three of our higher-energy boundaries stood for a polycrystal. The energies were measured hot, and ours are at 0 K. Works of separation are unchecked.", "our_tests": "These are of samples from all our crystals. Of 62 boundaries searched again, about three times as long and from other seeds, 4 fell by 3 to 5% in energy and no other by over 1%. In 30, grains 1.7 times as thick changed the energy by 1.3% on average (at most 6.5%), and the excess volume by 0.03 Å (10% of its mean). Relaxing 13 again, with no symmetry and the program's own tolerances and test for saddles, left 12 within 0.5%, while one grain of the other transformed. On six, VASP's r²SCAN was within 3% of our DFT code's in the work of separation, and in the energy within 4%, or 0.003 J/m² for a twin of 0.02.", "geometry": {"disorientation_deg": 27.8, "lower_grain's_directions": {"x": "[4-3-1]", "y": "[25-7]"}, "r²SCAN_lattice_constants_A": [3.576, 3.576, 3.576], "in_series": ["twist on (111), at 27.8° (the twist angle)"]}, "boundary_energy_J_m2": {"r²SCAN": 0.412, "PBEsol": 0.427, "RPBE": 0.337}, "work_of_separation_J_m2": {"r²SCAN": 2.73, "PBEsol": 2.87, "RPBE": 1.91}, "agreement": "The methods agree on the sign of the boundary's energy, and span 22% of r²SCAN's value. The methods agree on the sign of the work of separation, and span 35% of r²SCAN's value.", "r²SCAN_plain_faces": {"about": "r²SCAN relaxed the perfect crystal's slab, 14 Å thick or more and in its smallest repeat, at the flat cut on this plane that the potential found weakest. Where the grains' planes differ, it's the mean of their two slabs. The work to those faces is the work of that cleaving less the boundary's energy.", "work_of_cleaving_the_perfect_crystal_J_m2": 3.16, "work_of_separation_to_those_faces_J_m2": 2.75}, "r²SCAN_form": {"about": "A bond joins atoms within 3.05 Å. An atom is disturbed if its nearest shells, of twelve or more atoms, lie, as a root mean square, over a tenth of the shortest bond from their places in either grain. A hole's radius is the distance from its middle to the nearest nucleus. Counts are for one boundary.", "excess_volume_A3_per_A2": 0.12, "repeat_in_coincidence_cells": 1, "repeat's_area_A2": 72.0, "the_boundary's_plane_is": "no mirror or glide plane", "disturbed_atoms_per_nm2": 36.1, "net_bonds_missing_per_nm2": 6.9, "bonds_cut_in_separation_per_nm2": 47.2, "shortest_distances_A": {"bicrystal": {"Cu–Cu": 2.34}, "bulk": {"Cu–Cu": 2.53}}, "roomiest_hole's_radius_A": {"bicrystal": 1.81, "bulk": 1.79}}, "r²SCAN_sites": {"about": "The 12 most disturbed of the boundary's unlike sites, and then the bulk's.", "columns": ["element", "height_over_the_boundary_A", "in_each_repeat", "bonds", "shortest_bond_A", "mean_bond_A", "voronoi_volume_A3", "bader_charge_e"], "rows": [["Cu", 1.11, 1, 12, 2.36, 2.58, 11.8, 0.0], ["Cu", -1.1, 1, 12, 2.38, 2.57, 11.8, 0.0], ["Cu", 1.15, 1, 10, 2.34, 2.5, 11.9, 0.01], ["Cu", -1.11, 1, 12, 2.36, 2.57, 11.8, 0.0], ["Cu", 1.08, 1, 12, 2.39, 2.56, 11.8, 0.0], ["Cu", -1.15, 1, 10, 2.34, 2.51, 11.9, 0.0], ["Cu", -1.16, 1, 10, 2.34, 2.5, 11.9, 0.01], ["Cu", 1.09, 1, 12, 2.38, 2.56, 11.8, 0.0], ["Cu", -1.09, 1, 12, 2.39, 2.56, 11.7, 0.0], ["Cu", 1.14, 1, 11, 2.34, 2.55, 11.9, 0.01], ["Cu", 1.13, 1, 12, 2.35, 2.59, 11.9, 0.0], ["Cu", -1.08, 1, 12, 2.46, 2.56, 11.7, 0.0], ["Cu", "bulk", null, 12, 2.53, 2.53, 11.4, 0.0]]}, "r²SCAN_other_forms": [{"repeat_in_coincidence_cells": 1, "boundary_energy_J_m2": 0.441, "excess_volume_A3_per_A2": 0.12}], "r²SCAN_structure": {"about": "The relaxed bicrystal, in Cartesian Å. One boundary lies at z = 13.54, and the other at about -1.", "cell": [[9.116, 0.0, 0.0], [4.558, 7.895, 0.0], [2.894, -1.839, 27.074]], "atoms": ["Cu 8.78 1.22 0.01", "Cu 11.55 7.27 0.01", "Cu 8.06 3.68 0.03", "Cu 2.15 0.60 0.04", "Cu 5.60 4.25 0.04", "Cu 3.17 4.83 0.04", "Cu 3.86 2.46 0.05", "Cu 4.52 0.02 0.05", "Cu 7.35 6.03 0.06", "Cu 9.87 5.50 0.07", "Cu 10.47 3.02 0.09", "Cu 4.89 6.73 0.11", "Cu 6.34 1.80 0.12", "Cu 10.17 6.90 2.12", "Cu 2.46 2.02 2.12", "Cu 12.61 6.27 2.12", "Cu 8.42 5.06 2.12", "Cu 7.71 7.48 2.12", "Cu 6.66 3.25 2.12", "Cu 9.10 2.63 2.12", "Cu 7.38 0.80 2.12", "Cu 0.71 0.22 2.12", "Cu 4.21 3.85 2.12", "Cu 5.96 5.67 2.12", "Cu 10.87 4.45 2.12", "Cu 4.90 1.42 2.13", "Cu 8.77 6.48 4.18", "Cu 11.22 5.87 4.18", "Cu 8.42 -0.20 4.18", "Cu 10.17 1.62 4.18", "Cu 7.71 2.23 4.18", "Cu 7.01 4.66 4.18", "Cu 5.96 0.41 4.18", "Cu 4.56 5.26 4.19", "Cu 9.47 4.05 4.18", "Cu 6.31 7.09 4.18", "Cu 3.51 1.01 4.18", "Cu 2.81 3.44 4.18", "Cu 5.26 2.84 4.19", "Cu 8.76 1.21 6.25", "Cu 12.27 4.86 6.25", "Cu 9.82 5.47 6.25", "Cu 8.06 3.64 6.25", "Cu 7.36 6.07 6.25", "Cu 11.57 7.29 6.25", "Cu 10.52 3.04 6.25", "Cu 4.56 0.00 6.25", "Cu 3.86 2.43 6.25", "Cu 5.61 4.25 6.25", "Cu 2.10 0.61 6.25", "Cu 4.91 6.68 6.25", "Cu 6.31 1.82 6.25", "Cu 8.41 5.06 8.31", "Cu 9.12 2.63 8.31", "Cu 10.17 6.88 8.31", "Cu 4.21 3.85 8.31", "Cu 7.36 0.81 8.31", "Cu 9.81 0.20 8.31", "Cu 12.62 6.27 8.31", "Cu 5.96 5.67 8.31", "Cu 6.66 3.24 8.31", "Cu 3.15 -0.41 8.31", "Cu 10.87 4.45 8.31", "Cu 2.46 2.02 8.31", "Cu 4.91 1.42 8.32", "Cu 8.77 6.48 10.37", "Cu 7.72 2.23 10.37", "Cu 11.92 3.44 10.37", "Cu 9.46 4.05 10.37", "Cu 8.41 -0.22 10.38", "Cu 4.57 5.26 10.38", "Cu 6.30 7.10 10.38", "Cu 7.01 4.65 10.38", "Cu 5.96 0.41 10.38", "Cu 5.25 2.83 10.38", "Cu 11.22 5.87 10.38", "Cu 10.18 1.62 10.38", "Cu 3.51 1.00 10.38", "Cu 7.33 6.10 12.38", "Cu 8.78 1.16 12.39", "Cu 12.32 4.88 12.40", "Cu 3.81 2.40 12.43", "Cu 6.32 1.87 12.44", "Cu 9.81 5.43 12.45", "Cu 4.60 -0.02 12.45", "Cu 10.50 3.07 12.45", "Cu 8.07 3.64 12.46", "Cu 6.97 -0.60 12.46", "Cu 5.61 4.22 12.47", "Cu 11.24 0.62 12.48", "Cu 14.02 6.68 12.49", "Cu 9.35 4.04 14.58", "Cu 6.86 3.42 14.58", "Cu 10.05 6.51 14.60", "Cu 11.12 2.19 14.60", "Cu 14.23 5.27 14.61", "Cu 10.38 -0.22 14.61", "Cu 3.69 0.41 14.62", "Cu 7.97 -0.83 14.62", "Cu 6.17 0.95 14.62", "Cu 4.47 2.86 14.64", "Cu 11.74 4.62 14.66", "Cu 8.62 1.66 14.68", "Cu 7.61 5.83 14.69", "Cu 11.44 6.07 16.69", "Cu 5.84 2.41 16.69", "Cu 12.50 1.82 16.69", "Cu 5.12 -0.01 16.69", "Cu 6.52 4.84 16.69", "Cu 10.04 1.20 16.69", "Cu 8.28 3.05 16.69", "Cu 10.73 3.62 16.69", "Cu 9.00 5.45 16.69", "Cu 13.90 6.67 16.69", "Cu 7.58 0.60 16.69", "Cu 13.19 4.25 16.69", "Cu 2.67 -0.61 16.69", "Cu 4.78 1.41 18.75", "Cu 7.93 4.45 18.75", "Cu 6.53 -0.41 18.75", "Cu 11.44 0.80 18.75", "Cu 9.68 2.62 18.75", "Cu 5.48 3.83 18.75", "Cu 8.99 0.19 18.75", "Cu 4.08 -1.02 18.75", "Cu 7.23 2.02 18.75", "Cu 10.39 5.05 18.75", "Cu 15.30 6.27 18.75", "Cu 12.14 3.23 18.75", "Cu 12.84 5.66 18.76", "Cu 3.73 0.39 20.82", "Cu 6.18 1.01 20.82", "Cu 14.24 5.25 20.82", "Cu 10.39 -0.21 20.82", "Cu 6.88 3.43 20.82", "Cu 7.58 5.86 20.82", "Cu 13.54 2.83 20.82", "Cu 9.33 4.04 20.82", "Cu 10.04 6.47 20.82", "Cu 8.63 1.61 20.82", "Cu 11.09 2.22 20.82", "Cu 7.93 -0.82 20.82", "Cu 11.79 4.65 20.82", "Cu 8.99 5.46 22.88", "Cu 12.49 1.81 22.88", "Cu 9.34 -1.22 22.88", "Cu 11.79 -0.62 22.88", "Cu 5.84 2.43 22.88", "Cu 7.56 0.60 22.88", "Cu 8.29 3.01 22.88", "Cu 10.05 1.21 22.88", "Cu 13.19 4.24 22.88", "Cu 6.53 4.85 22.88", "Cu 11.45 6.07 22.89", "Cu 5.13 -0.02 22.89", "Cu 10.73 3.64 22.89", "Cu 8.96 0.22 24.88", "Cu 7.95 4.40 24.89", "Cu 4.83 1.43 24.91", "Cu 12.10 3.20 24.93", "Cu 10.39 5.10 24.95", "Cu 12.88 5.64 24.95", "Cu 4.04 -1.01 24.95", "Cu 10.75 -1.62 24.96", "Cu 11.46 0.78 24.96", "Cu 14.57 3.87 24.97", "Cu 6.52 -0.45 24.98", "Cu 9.71 2.64 24.99", "Cu 7.22 2.01 24.99"]}, "run_times": ["search for the boundary's low forms, on the learned potential NEP89 (in LAMMPS) and the learned potential PET-MAD, 2 runs: 608 to 644 s each on 16 vCPUs (AMD EPYC, Intel Xeon).", "r²SCAN relaxation of the bulk, in our DFT code (1 atoms): 13 s on 16 vCPUs (AMD EPYC).", "r²SCAN relaxation of one form of the boundary, with single points of it and of the perfect crystal, in our DFT code, 5 runs (156 to 169 atoms): 470 to 767 s each on 32 vCPUs (AMD EPYC, Intel Xeon).", "r²SCAN single points of the bicrystal and the perfect crystal, in our DFT code, 2 runs (156 to 169 atoms): 1,928 to 3,293 s each on 32 vCPUs (Intel Xeon).", "search for the weakest cut, on the learned potential PET-MAD (169 atoms): 112 s on 16 vCPUs (AMD EPYC).", "r²SCAN relaxation and single point of the cleaved cell, in our DFT code (169 atoms): 4,629 s on 32 vCPUs (Intel Xeon).", "PBEsol relaxation of the bulk, in our DFT code (1 atoms): 12 s on 16 vCPUs (AMD EPYC).", "PBEsol single points of the bicrystal and the perfect crystal, in our DFT code (169 atoms): 1,639 s on 32 vCPUs (Intel Xeon).", "PBEsol single point of the cleaved cell, in our DFT code (169 atoms): 789 s on 32 vCPUs (AMD EPYC).", "RPBE relaxation of the bulk, in our DFT code (1 atoms): 13 s on 16 vCPUs (AMD EPYC).", "RPBE single points of the bicrystal and the perfect crystal, in our DFT code (169 atoms): 508 s on 32 vCPUs (AMD EPYC).", "RPBE single point of the cleaved cell, in our DFT code (169 atoms): 632 s on 32 vCPUs (AMD EPYC).", "search for the perfect crystal's weakest flat cut, on the learned potential PET-MAD (7 atoms): 16 s on 8 vCPUs (AMD EPYC).", "r²SCAN relaxation and single point of the cleaved cell, in our DFT code (7 atoms): 55 s on 8 vCPUs (AMD EPYC)."]}